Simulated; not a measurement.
{"material": "P2₁3 PtAl(100) on P6₃/mmc La(0001)", "family": "joints between two conductors", "design": {"substrate": "La", "film": "PtAl", "fit": 1}, "method": "One abrupt interface between two stoichiometric slabs in vacuum, at 0 K, with the film strained to the substrate. Indices are on the axes of each space group's standard setting. Each crystal was relaxed beforehand in r²SCAN+rVV10 in VASP. The learned potential PET-MAD ranked its faces and endings, and with D3 chose the arrangement, and but for magnetic metals and some other magnets set the film's thinning and inner displacements and each slab's far face, which DFT holds as they are. r²SCAN+rVV10 in our DFT code (PAW, 480 eV, dipole correction) relaxed up to 6 Å on each side of the interface, and the same atoms of each slab alone, for up to three pairs of endings. The values are those of the pair with the highest work of separation less the cost of its two cuts, which is the potential's less what the bare slabs gain in DFT.", "check_against_measurements": {"summary": "The works were compared with published values for 30 pairs. The 6 pairs of solid elements, whose values rest on estimated surface energies, were 0.27 J/m² off (root mean square), but the 24 of a metal on a carbide, nitride or boride, mostly measured as liquid drops and then raised by 28% (the median by which the solid metals' calculated surface energies exceed their liquids' measured surface tensions), were 1.3 J/m² too high on average, and their differences hardly beat predicting none (1.15 against 1.26 J/m²). The work functions of 41 faces, nearly all of elements, were 0.31 eV off, and 0.11 eV too low on average. Works between other compounds, and the distance, are unchecked. About a fifth of the library was added after this comparison: most of its magnets, ordered alloys and semimetals, every crystal of over 24 atoms, and those with Pr, Nd or a noble gas.", "properties": {"work of separation": {"bar": "missed, with an error in a change of 1.18 J/m², against a bar of 0.45 and 1.44 for predicting no change", "least_change_taken_as_resolved": "1.45 J/m²"}, "contact potential": {"bar": "missed, with an error in a change of 0.41 eV, against a bar of 0.30 and 0.82 for predicting no change", "least_change_taken_as_resolved": "0.45 eV"}}}, "warnings": ["Nothing tests how far the two crystals would react in time, or whether this interface could be grown. Other faces, endings or oxygen contents can give very different values."], "caution": "Some of these results are doubtful; see the notes after them.", "substrate": {"formula": "La", "space_group": "P6_3/mmc", "lattice_lengths_A": [3.75, 3.75, 11.956], "face": "(0001)", "cells_in_the_ending": 1, "outer_planes_before_relaxing": "La, La at 3.0 Å", "bare_work_function_eV": 3.36}, "film": {"formula": "PtAl", "space_group": "P2_13", "lattice_lengths_A": [4.869, 4.869, 4.869], "face": "(100)", "cells_in_the_ending": 1, "outer_planes_before_relaxing": "PtAl, PtAl at 0.9 Å, PtAl at 2.4 Å", "on_the_relaxed_bare_face": "each element's outermost atom lies at a depth of 0.0 Å for Al and 0.0 Å for Pt", "note": "The lattice lengths are the unstrained crystal's, and the bare levels the strained film's.", "bare_work_function_eV": 4.52}, "fit": "6 cells of PtAl(100) on 12 of La(0001), with [012] along [11-20], in 146.2 Å² and 168 atoms; the film is strained by +4.9% and −2.1% in the plane and −1.1% along its normal", "values": {"work_of_separation_J_per_m2": 2.66, "shortest_distance_across_A": 2.85, "contact_potential_eV": 1.16}, "standard_errors": {}, "definitions": {"work_of_separation_J_per_m2": "The energy to part the interface into two relaxed slabs, with the film still strained.", "shortest_distance_across_A": "The shortest distance between an atom of the substrate and one of the film.", "contact_potential_eV": "The film's work function less the substrate's, on the bare faces that join."}, "search": ["the learned potential PET-MAD, with D3's dispersion, relaxed 32 placings, and has a work of separation of 2.83 J/m² for this one", "La ends, before relaxing and in one cell of its face, in La, La at 3.0 Å", "PtAl ends, before relaxing and in one cell of its face, in PtAl, PtAl at 0.9 Å, PtAl at 2.4 Å", "PtAl is chiral, and the search may have laid it in either hand"], "other_endings": [], "bonding": "shortest distance across 2.85 Å (Pt–La, the film's atom first); contacts within 1.17 times their covalent radii and 0.7 Å of both atoms' shortest: Pt–La 15.7 per nm² at 2.85–3.60 Å, Al–La 17.8 per nm² at 3.02–3.74 Å", "structure": {"cell_A": [[-11.251, 0.0, 0.0], [3.75, -12.991, 0.0], [0.0, 0.0, 34.56]], "symbols": "La La La La La La La La La La La La La La La La La La La La La La La La La La La La La La La La La La La La La La La La La La La La La La La La Pt Al Al Pt Pt Al Al Pt Pt Al Al Pt Pt Al Al Pt Pt Al Al Pt Pt Al Al Pt Pt Al Al Pt Pt Al Al Pt Pt Al Al Pt Pt Al Al Pt Pt Al Al Pt Pt Al Al Pt Pt Al Al Pt Pt Al Al Pt Pt Al Al Pt Pt Al Al Pt Pt Al Al Pt Pt Al Al Pt Pt Al Al Pt Pt Al Al Pt Pt Al Al Pt Pt Al Al Pt Pt Al Al Pt Pt Al Al Pt Pt Al Al Pt Pt Al Al Pt Pt Al Al Pt Pt Al Al Pt Pt Al Al Pt Pt Al Al Pt", "substrate_atoms": 48, "positions_from_the_learned_potential_A": [[-5.62, -7.58, 6.58], [-5.61, -9.76, 9.35], [-3.12, -8.29, 12.18], [-4.3, -9.57, 14.7], [-7.5, -4.34, 6.58], [-7.49, -6.51, 9.35], [-5.71, -5.58, 12.6], [-9.21, -5.19, 15.38], [-9.37, -1.09, 6.58], [-9.36, -3.26, 9.35], [-7.89, -2.07, 12.28], [-9.64, -2.06, 15.29], [-1.87, -7.58, 6.58], [-1.86, -9.76, 9.35], [0.34, -8.32, 12.47], [-0.73, -10.1, 15.37], [-3.75, -4.34, 6.58], [-3.74, -6.51, 9.35], [-2.13, -5.02, 12.49], [-4.92, -6.41, 15.53], [-5.62, -1.09, 6.58], [-5.61, -3.26, 9.35], [-3.94, -1.88, 12.3], [-5.93, -3.07, 14.66], [-3.75, -10.83, 6.58], [-7.49, -0.01, 9.35], [-2.02, -11.85, 12.59], [-3.03, -12.86, 15.49], [1.88, -7.58, 6.58], [1.89, -9.76, 9.35], [-7.11, -8.41, 12.26], [-8.15, -8.54, 15.12], [0.0, -4.34, 6.58], [0.01, -6.51, 9.35], [-9.59, -5.21, 12.38], [-0.85, -6.88, 15.43], [-1.87, -1.09, 6.58], [-1.86, -3.26, 9.35], [-0.46, -1.72, 12.49], [-2.47, -3.58, 15.36], [0.0, -10.83, 6.58], [-3.74, -0.01, 9.35], [1.7, -11.26, 12.31], [-2.62, -0.38, 15.49], [-7.5, -10.83, 6.58], [-11.24, -0.01, 9.35], [-5.87, -11.97, 12.6], [-7.35, -11.67, 15.44], [-9.54, -4.95, 27.94], [-9.1, -2.44, 27.98], [-0.44, -3.85, 27.28], [-6.87, -3.43, 27.18], [0.13, -5.89, 25.6], [-9.0, -4.13, 25.66], [-8.92, -7.0, 24.78], [0.02, -3.1, 24.76], [-9.53, -4.99, 23.27], [-9.1, -2.42, 23.27], [-0.48, -3.89, 22.39], [-6.88, -3.47, 22.36], [0.16, -5.89, 20.91], [-9.02, -4.14, 20.9], [-8.9, -7.01, 19.99], [0.01, -3.09, 19.99], [-9.53, -5.02, 18.49], [-9.08, -2.45, 18.48], [-0.38, -3.93, 17.59], [-6.95, -3.54, 17.39], [-7.67, -11.45, 27.94], [-7.23, -8.94, 27.98], [1.43, -10.35, 27.28], [-4.99, -9.93, 27.18], [2.01, -12.39, 25.6], [-7.13, -10.63, 25.66], [-10.8, -0.51, 24.78], [1.89, -9.6, 24.76], [-7.65, -11.49, 23.27], [-7.22, -8.92, 23.27], [1.4, -10.38, 22.39], [-5.01, -9.97, 22.36], [2.04, -12.38, 20.92], [-7.15, -10.63, 20.89], [-10.78, -0.52, 19.99], [1.89, -9.58, 19.97], [-7.67, -11.52, 18.5], [-7.21, -8.94, 18.42], [1.46, -10.44, 17.58], [-5.05, -10.04, 17.44], [-7.04, -0.62, 27.94], [-2.85, -11.1, 27.98], [-5.44, -12.51, 27.28], [-0.62, -12.1, 27.18], [-8.62, -1.56, 25.6], [-2.75, -12.79, 25.66], [-6.42, -2.67, 24.78], [-4.98, -11.76, 24.76], [-7.03, -0.66, 23.27], [-2.84, -11.08, 23.27], [-5.47, -12.56, 22.4], [-0.66, -12.14, 22.35], [-8.57, -1.58, 20.88], [-2.77, -12.82, 20.86], [-6.42, -2.7, 19.92], [-4.96, -11.76, 20.0], [-7.05, -0.7, 18.42], [-2.86, -11.06, 18.38], [-5.47, -12.62, 17.66], [-0.66, -12.17, 17.6], [-2.67, -2.79, 27.94], [-2.23, -0.28, 27.98], [-4.82, -1.69, 27.28], [0.01, -1.27, 27.18], [-4.24, -3.72, 25.6], [-2.13, -1.97, 25.66], [-2.04, -4.84, 24.78], [-4.36, -0.94, 24.76], [-2.65, -2.83, 23.27], [-2.22, -0.26, 23.27], [-4.85, -1.74, 22.37], [-0.02, -1.31, 22.37], [-4.22, -3.74, 20.84], [-2.17, -1.99, 20.89], [-2.04, -4.82, 19.96], [-4.38, -0.96, 19.96], [-2.64, -2.81, 18.38], [-2.21, -0.25, 18.58], [-4.84, -1.77, 17.52], [-0.08, -1.33, 17.54], [-5.17, -7.12, 27.94], [-4.73, -4.61, 27.98], [-7.32, -6.02, 27.28], [-2.49, -5.6, 27.18], [-6.74, -8.06, 25.6], [-4.63, -6.3, 25.66], [-4.54, -9.17, 24.78], [-6.86, -5.27, 24.76], [-5.15, -7.16, 23.27], [-4.72, -4.59, 23.27], [-7.34, -6.06, 22.38], [-2.53, -5.64, 22.35], [-6.71, -8.08, 20.87], [-4.65, -6.31, 20.87], [-4.54, -9.19, 19.94], [-6.83, -5.25, 19.99], [-5.16, -7.19, 18.44], [-4.74, -4.56, 18.35], [-7.35, -6.13, 17.66], [-2.51, -5.68, 17.57], [-0.79, -9.28, 27.94], [-0.35, -6.77, 27.98], [-2.94, -8.18, 27.28], [1.88, -7.76, 27.18], [-2.37, -10.22, 25.6], [-0.25, -8.46, 25.66], [-0.17, -11.33, 24.78], [-2.48, -7.43, 24.76], [-0.78, -9.32, 23.27], [-0.34, -6.75, 23.27], [-2.98, -8.23, 22.38], [1.86, -7.8, 22.37], [-2.34, -10.24, 20.85], [-0.29, -8.48, 20.89], [-0.16, -11.31, 19.97], [-2.5, -7.45, 19.97], [-0.77, -9.3, 18.4], [-0.33, -6.74, 18.55], [-2.97, -8.28, 17.54], [1.8, -7.81, 17.55]], "relaxed_positions_A": [[-5.62, -7.58, 6.58], [-5.61, -9.76, 9.35], [-3.34, -8.45, 12.15], [-4.26, -9.75, 14.78], [-7.5, -4.34, 6.58], [-7.49, -6.51, 9.35], [-5.63, -5.61, 12.34], [-9.19, -5.49, 15.4], [-9.37, -1.09, 6.58], [-9.36, -3.26, 9.35], [-7.71, -2.13, 12.29], [-9.45, -2.37, 15.67], [-1.87, -7.58, 6.58], [-1.86, -9.76, 9.35], [0.28, -8.62, 12.42], [-0.88, -10.11, 15.55], [-3.75, -4.34, 6.58], [-3.74, -6.51, 9.35], [-1.98, -5.34, 12.41], [-4.8, -6.58, 15.67], [-5.62, -1.09, 6.58], [-5.61, -3.26, 9.35], [-3.76, -2.06, 12.28], [-6.02, -3.42, 14.86], [-3.75, -10.83, 6.58], [-7.49, -0.01, 9.35], [-1.85, -11.94, 12.33], [-3.03, -13.05, 15.62], [1.88, -7.58, 6.58], [1.89, -9.76, 9.35], [-7.27, -8.59, 12.39], [-7.98, -8.97, 15.51], [0.0, -4.34, 6.58], [0.01, -6.51, 9.35], [-9.35, -5.33, 12.28], [-0.86, -6.91, 15.61], [-1.87, -1.09, 6.58], [-1.86, -3.26, 9.35], [-0.11, -2.03, 12.41], [-2.44, -3.52, 15.56], [0.0, -10.83, 6.58], [-3.74, -0.01, 9.35], [1.82, -11.77, 12.27], [-2.74, -0.27, 15.68], [-7.5, -10.83, 6.58], [-11.24, -0.01, 9.35], [-5.55, -11.9, 12.31], [-7.25, -12.07, 15.43], [-9.58, -4.98, 28.09], [-9.14, -2.47, 28.13], [-0.48, -3.88, 27.43], [-6.91, -3.46, 27.33], [0.1, -5.91, 25.75], [-9.04, -4.16, 25.81], [-8.96, -7.02, 24.93], [-0.02, -3.12, 24.91], [-9.57, -5.01, 23.42], [-9.13, -2.45, 23.42], [-0.52, -3.92, 22.55], [-6.93, -3.5, 22.53], [0.14, -5.91, 21.06], [-9.06, -4.19, 21.03], [-8.93, -7.04, 20.12], [-0.03, -3.12, 20.15], [-9.54, -5.04, 18.6], [-9.11, -2.47, 18.73], [-0.4, -3.99, 17.78], [-7.03, -3.6, 17.58], [-7.71, -11.47, 28.09], [-7.27, -8.96, 28.13], [1.39, -10.37, 27.43], [-5.03, -9.95, 27.33], [1.97, -12.41, 25.75], [-7.17, -10.65, 25.81], [-10.83, -0.53, 24.93], [1.85, -9.62, 24.91], [-7.69, -11.51, 23.42], [-7.26, -8.94, 23.42], [1.36, -10.4, 22.54], [-5.06, -10.0, 22.52], [2.01, -12.41, 21.06], [-7.19, -10.68, 21.01], [-10.82, -0.53, 20.11], [1.85, -9.61, 20.13], [-7.72, -11.54, 18.56], [-7.22, -8.97, 18.64], [1.37, -10.49, 17.76], [-5.15, -10.11, 17.55], [-7.08, -0.64, 28.09], [-2.89, -11.13, 28.13], [-5.48, -12.54, 27.43], [-0.65, -12.12, 27.33], [-8.65, -1.58, 25.75], [-2.79, -12.82, 25.81], [-6.46, -2.69, 24.93], [-5.02, -11.78, 24.91], [-7.07, -0.68, 23.42], [-2.88, -11.11, 23.42], [-5.52, -12.57, 22.54], [-0.69, -12.17, 22.51], [-8.62, -1.6, 21.06], [-2.82, -12.85, 21.0], [-6.44, -2.74, 20.09], [-5.01, -11.79, 20.13], [-7.09, -0.76, 18.6], [-2.93, -11.1, 18.48], [-5.49, -12.68, 17.8], [-0.72, -12.21, 17.75], [-2.71, -2.81, 28.09], [-2.27, -0.3, 28.13], [-4.86, -1.71, 27.43], [-0.03, -1.29, 27.33], [-4.28, -3.75, 25.75], [-2.17, -1.99, 25.81], [-2.08, -4.86, 24.93], [-4.4, -0.96, 24.91], [-2.69, -2.85, 23.42], [-2.26, -0.28, 23.42], [-4.9, -1.76, 22.53], [-0.06, -1.33, 22.52], [-4.27, -3.78, 21.0], [-2.22, -2.02, 21.03], [-2.07, -4.85, 20.12], [-4.42, -0.98, 20.11], [-2.72, -2.85, 18.56], [-2.23, -0.29, 18.73], [-4.9, -1.84, 17.67], [-0.13, -1.39, 17.67], [-5.21, -7.14, 28.09], [-4.77, -4.63, 28.13], [-7.36, -6.04, 27.43], [-2.53, -5.62, 27.33], [-6.78, -8.08, 25.75], [-4.67, -6.32, 25.81], [-4.58, -9.19, 24.93], [-6.9, -5.29, 24.91], [-5.19, -7.18, 23.42], [-4.76, -4.61, 23.42], [-7.38, -6.09, 22.53], [-2.57, -5.67, 22.51], [-6.75, -8.11, 21.03], [-4.7, -6.35, 21.0], [-4.58, -9.24, 20.08], [-6.86, -5.29, 20.12], [-5.2, -7.25, 18.58], [-4.76, -4.6, 18.47], [-7.36, -6.18, 17.78], [-2.52, -5.67, 17.7], [-0.83, -9.31, 28.09], [-0.39, -6.8, 28.13], [-2.98, -8.21, 27.43], [1.85, -7.79, 27.33], [-2.4, -10.24, 25.75], [-0.29, -8.49, 25.81], [-0.21, -11.36, 24.93], [-2.52, -7.45, 24.91], [-0.82, -9.34, 23.42], [-0.38, -6.78, 23.42], [-3.02, -8.26, 22.52], [1.82, -7.83, 22.52], [-2.4, -10.27, 21.0], [-0.34, -8.5, 21.03], [-0.2, -11.34, 20.13], [-2.55, -7.46, 20.11], [-0.84, -9.33, 18.59], [-0.35, -6.77, 18.71], [-3.01, -8.34, 17.68], [1.78, -7.85, 17.66]], "largest_force_eV_per_A": 0.067}, "notes_on_the_results": {"warnings": ["The joined cell has rearranged, moving an atom of La in La by 2.0 Å, and another search could end elsewhere."]}, "run_times": ["structure search with the learned potential PET-MAD and D3 (168 atoms): 465 s on 16 vCPUs (Intel Xeon).", "r²SCAN+rVV10 relaxation of a slab in our DFT code, 4 runs (48 to 168 atoms): 377 to 4,357 s each on 16 vCPUs (Intel Xeon).", "r²SCAN+rVV10 single point of a slab in our DFT code (168 atoms): 937 s on 60 vCPUs (AMD EPYC).", "r²SCAN+rVV10 single point of a slab in our DFT code (48 atoms): 463 s on 16 vCPUs (Intel Xeon).", "r²SCAN+rVV10 relaxation of a slab in our DFT code (120 atoms): 182 s on 16 vCPUs (Intel Xeon).", "r²SCAN+rVV10 single point of a slab in our DFT code (120 atoms): 347 s on 16 vCPUs (Intel Xeon)."]}